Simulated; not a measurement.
{"property": "capture of carriers at a defect's level", "host": "silicon", "formula": "Si", "space_group": "Fd-3m", "defect": "Pd on a site of Si", "symbol": "Pd_Si", "level": "(0/-1)", "series": ["Capture at the levels of Pd_Si in silicon", "Capture at the (0/-1) level of Pd_Si in silicon, alone and with a neighbouring defect", "Capture at the (0/-1) level of defects on a site of Si in silicon", "Capture at the (0/-1) level of Pd on a group-IV site, in several hosts"], "method": "Every value is calculated by DFT, and not measured, in our plane-wave PAW DFT code. Each is under its method's name: the screened hybrid HSE06; DD-r²SCAN, which is r²SCAN with a share of 1/ε∞ = 0.089 of unscreened exact exchange; the middle-range hybrid HISS; or plain r²SCAN, whose gap is too narrow. The cell has 216 sites, on r²SCAN's lattice, with a shifted 2×2×2 k-mesh and smooth cutoffs centred on 360 eV (HSE06 and HISS) and 390 eV (DD-r²SCAN and r²SCAN). Each charge's start came from a search of many sites, shapes and spins in r²SCAN and HSE06, on an earlier build. HSE06 relaxed those starts. To find two states that a downhill path joins, one charge's structure is then given the other charge and relaxed. Each method relaxed both states at those spins, and followed each along the line through the minima, with closed shells kept unpolarised. Lower electronic states were searched for at both minima's structures, and not at the other points. The points take a looser SCF tolerance than the default, which moved a test's energy by under 0.2 meV. Where the carrier leaves its orbital on the defect, the difference of the two curves is extended as a straight line. Levels have Kumagai and Oba's correction (Phys. Rev. B 89, 195205), and count from that method's own band edges. Cross-sections follow Alkauskas, Yan and Van de Walle (Phys. Rev. B 90, 075202), on each method's anharmonic curves. All take HSE06's electron–phonon coupling with the bands within 26 meV of the edge, uncorrected for the cell's charge, and a point charge's Sommerfeld factor at HSE06's harmonic mean mass. That analysis is by our own code. There is no spin–orbit coupling, dispersion term, vibrational entropy or narrowing of the gap by vibrations.", "lab_check": {"result": "This kind missed most of the marks that were set before it was compared with measurements. Only its levels passed. The figures are HSE06's, mostly for Si, Ge and GaN, and no gate oxide or silicon nitride was checked.", "levels": "Passed in HSE06 and DD-r²SCAN, and missed in the other two. 55 of 57 were found, and missed by 0.13 eV on average (10% of the gap), and by up to 0.67. DD-r²SCAN's missed by 0.13, HISS's by 0.18 and r²SCAN's by 0.28. Differences within a host missed by 0.14 eV, which is 90% of their mean size, though those over 0.2 eV had the right sign in 93% of pairs. The only three in oxides (Ga₂O₃ and ZnO) were all about 0.4 eV too shallow (34 to 71% of their depth). HSE06's gaps of GaN and AlN are 8% too narrow, and the other hybrids' 5 to 16% too wide. Oxides' gaps may be further off.", "relaxation_energies": "Missed. 20 were too large by 0.17 eV on average (53% of the measured mean), as an offset and not a factor, and the other hybrids' were larger still. In GaN about 0.07 eV of that comes from how the measured ones are defined. Changes within a host were good to 28%, and those over 0.1 eV had the right sign in 96% of pairs. Ten phonon energies were 37% too low, largely as they leave out the ions beyond the cell.", "light": "Missed. All 16 energies were too low, by 0.45 eV on average (17%; DD-r²SCAN's missed by 12% and HISS's by 11%) and by up to 1.3 in ZnO, though changes over 0.2 eV within a host all had the right sign. Ten widths in GaN were within 11% on average, but their order was unreliable.", "cross_sections": "Missed badly. 30 of 44 got a value. The 16 that release under three times their relaxation energy were off by a median factor of 10, and by up to 10⁵. The other 14 were off by a median factor of about 6,000, and by up to 10¹⁰ or more, nearly all too low, as were all 7 at attractive centres.", "barriers": "Missed. The cross-sections' own had a value for only 11, which missed by 0.02 eV on average, or as much as their size. Of the 16 classical barriers on the curves, 8 were under 0.1 eV, and the rest were 0.12 to 2.3 eV. So a high barrier or a small cross-section here doesn't show that the real capture is slow."}, "known_error": "A random sample, of 69 levels of 25 defects, was repeated in HSE06 in a cell about twice as large, at one k-point. In gaps over 2 eV the levels moved by 0.3% of the gap on average, the relaxation energies by 1.5% of their mean and the barriers by 5% of theirs. In narrower gaps those were 1.3%, 7% and 27%, the last mostly in a few cases. Cross-sections typically moved under twofold, but at worst by over 10⁵ (in Ge). By the later, fuller set of those repeats, about one in nine distances between the minima, and one in seven Huang–Rhys factors, moved by 10% or more. Searching 26 crossings in all coordinates changed their barriers by about 20% of their mean, and lowered 5 by over 0.1 eV. In a small cell, VASP's HSE06 repeated 172 sums of the two relaxation energies to 0.3% of their mean in the wider gaps, and to 0.5% in the narrower. In one more it ended in another electronic state, and was 55% higher. A barrier that rests on an extended curve is rough. Searching 61 defects again, with three times the random moves, found a lower state at 7 of their 183 stable charges (4%).", "definitions": "Q is the mass-weighted distance along the straight line from the higher charge's minimum (x = 0) to the lower's (x = 1). A charge's relaxation energy is its energy at the other's structure above its own minimum. Its phonon energy is from the cell's curvature along Q about that minimum, and its Huang–Rhys factor counts the phonons in its relaxation. A barrier on the curves is the least classical energy at which the two states meet, with the carrier at its band's edge. Tunnelling or a crossing off the line can make a real activation energy far lower, and a repulsive centre's field adds to it. Marcus's is (released − λ)²/4λ, for the mean relaxation energy λ, where the two are within twofold. A capture is inverted if it releases more than the final charge's relaxation energy. Light's energies are vertical ones, between the level and that band's edge. They're given where they lie in the gap and both charges keep the carrier on the defect, and don't show that it glows. A width is at half height, for a Gaussian. It takes one vibration along the line for all those in the cell, and so is narrower than they would give wherever soft and stiff ones both take part. A cross-section is for direct capture by many phonons alone, into one final structure, and is the coefficient over √(3kT/m), with the density-of-states mass. It leaves out capture through excited or hydrogen-like states, other vibrations, Auger capture and light, so a real one can be far larger. The carrier is taken to be in its band, though many oxides trap holes by themselves. A host's atom between the sites, with an empty site beside it, has sometimes just swung aside by about 1 Å, with its bonds whole. A small v is a vacancy.", "notes_with_values_in_HSE06_unless_they_name_another_method": ["Some of these results are doubtful; see the notes after them."], "band_gap_eV": {"HSE06": 1.14, "DD-r²SCAN": 1.15, "HISS": 1.42, "r²SCAN": 0.77}, "level_above_valence_band_eV": {"HSE06": 0.88, "DD-r²SCAN": 0.85, "HISS": 1.04, "r²SCAN": 0.69}, "distance_between_the_minima_u½Å": {"HSE06": 2.9, "DD-r²SCAN": 2.74, "HISS": 2.88, "r²SCAN": 3.49}, "longest_move_of_an_atom_Å": {"HSE06": 0.17, "DD-r²SCAN": 0.16, "HISS": 0.17, "r²SCAN": 0.19}, "states": [{"charge": 0, "net_spin_μB": 0, "structure_in_HSE06": "One Pd lies on a 4-fold site of Si, with 4 Si at 2.34 to 2.36 Å.", "relaxation_energy_eV": {"HSE06": 0.15, "DD-r²SCAN": 0.14, "HISS": 0.17, "r²SCAN": 0.14}, "phonon_energy_meV": {"HSE06": 17, "DD-r²SCAN": 17, "HISS": 18, "r²SCAN": 14}, "Huang_Rhys_factor": {"HSE06": 8.9, "DD-r²SCAN": 8.3, "HISS": 9.2, "r²SCAN": 9.4}}, {"charge": -1, "net_spin_μB": 1, "structure_in_HSE06": "One Pd lies on a 4-fold site of Si, with 4 Si at 2.32 to 2.36 Å.", "relaxation_energy_eV": {"HSE06": 0.15, "DD-r²SCAN": 0.14, "HISS": 0.18, "r²SCAN": 0.1}, "phonon_energy_meV": {"HSE06": 12, "DD-r²SCAN": 13, "HISS": 13, "r²SCAN": 12}, "Huang_Rhys_factor": {"HSE06": 13.0, "DD-r²SCAN": 11.0, "HISS": 13.0, "r²SCAN": 8.7}}], "electron_capture": {"reaction": "Pd_Si(0) + e⁻ → Pd_Si(-1)", "centre": "neutral", "energy_released_eV": {"HSE06": 0.26, "DD-r²SCAN": 0.29, "HISS": 0.39, "r²SCAN": 0.09}, "barrier_rests_on_an_extended_curve_in": "HSE06, DD-r²SCAN, HISS and r²SCAN", "barrier_on_the_curves_eV": {"HSE06": 0.02, "DD-r²SCAN": 0.05, "HISS": 0.09, "r²SCAN": 0.0}, "Marcus's_barrier_eV": {"HSE06": 0.02, "DD-r²SCAN": 0.04, "HISS": 0.07, "r²SCAN": 0.0}, "emitted_light_eV": {"HSE06": 0.1, "DD-r²SCAN": 0.15, "HISS": 0.21}, "its_width_at_0_K_eV": {"DD-r²SCAN": 0.1, "HISS": 0.12}, "absorbed_light_that_frees_the_carrier_eV": {"HSE06": 0.41, "DD-r²SCAN": 0.44, "HISS": 0.55, "r²SCAN": 0.22}, "direct_multiphonon_cross_section_at_300_K_cm²": {"HSE06": 4.7e-17, "DD-r²SCAN": 3.6e-17, "HISS": 1.6e-17}, "its_range_among_the_hybrids_in_decades": 0.5, "in_HSE06": {"coupling_eV_per_u½Å": 0.0043, "coupling_taken_at": "Pd_Si(0)", "Sommerfeld_factor_at_300_K": 1.0, "coefficient_at_300_K_cm³_per_s": 9.7e-10, "cross_section_cm²": {"150 K": 4.5e-17, "450 K": 4.2e-17}, "its_activation_energy_near_300_K_eV": 0.0}}, "hole_capture": {"reaction": "Pd_Si(-1) + h⁺ → Pd_Si(0)", "centre": "attractive", "energy_released_eV": {"HSE06": 0.88, "DD-r²SCAN": 0.85, "HISS": 1.04, "r²SCAN": 0.69}, "barrier_on_the_curves_eV": {"HSE06": "not found, as the level stops moving", "DD-r²SCAN": "not found, as the level stops moving", "HISS": "not found, as the level stops moving", "r²SCAN": "not found, as the level stops moving"}, "Marcus's_barrier_eV": {"HSE06": 0.9, "DD-r²SCAN": 0.89, "HISS": 1.09, "r²SCAN": 0.68}, "emitted_light_eV": {"HSE06": 0.74, "DD-r²SCAN": 0.71, "HISS": 0.87, "r²SCAN": 0.55}, "absorbed_light_that_frees_the_carrier_eV": {"HSE06": 1.04, "DD-r²SCAN": 1.0, "HISS": 1.21}, "no_cross_section": "The curves give none."}, "agreement_between_methods": {"the_level_lies": {"in the gap's upper half": "HSE06, DD-r²SCAN, HISS and r²SCAN"}, "the_electron's_capture_is": {"inverted": "HSE06, DD-r²SCAN and HISS", "not inverted": "r²SCAN"}, "the_hole's_capture_is": {"inverted": "HSE06, DD-r²SCAN, HISS and r²SCAN"}, "range_of_λ_among_the_hybrids_as_percent_of_its_mean": 19}, "atoms_in_HSE06": {"orbital_that_takes_the_carrier": "By Löwdin's projections at x = 0.5 and one k-point, which can make like atoms differ, it has 19% on Si3 (mostly p), 14% on Si4 (mostly p), 14% on Pd1 (mostly d) and 7% on Si1 (mostly p), and 8% on the half of the atoms that is furthest from the defect.", "bonds_and_near_distances_that_change_most_Å_from_0_to_-1": ["Si5–Si2 2.416 → 2.373", "Si6–Si1 2.416 → 2.374", "Si10–Si2 2.334 → 2.373", "Si8–Si4 2.410 → 2.371", "Si7–Si3 2.411 → 2.372", "Si9–Si1 2.335 → 2.373"], "columns": "atom | place at x = 0, in Å from the defect's middle | move to x = 1, in Å | moments at x = 0 and 1, in μB", "nearest_atoms": ["Pd1 | 0.00 0.00 0.00 | 0.00 -0.08 0.00 | 0.00 0.22", "Si1 | 1.33 -1.15 -1.55 | 0.14 0.05 0.08 | 0.00 0.02", "Si2 | -1.32 -1.15 1.55 | -0.15 0.05 -0.08 | 0.00 0.02", "Si3 | -1.23 1.40 -1.45 | -0.09 -0.05 0.13 | 0.00 0.14", "Si4 | 1.24 1.40 1.45 | 0.09 -0.04 -0.12 | 0.00 0.14", "Si5 | -2.63 -2.50 0.04 | -0.08 -0.03 0.01 | 0.00 0.02", "Si6 | 2.63 -2.50 -0.03 | 0.08 -0.03 -0.01 | 0.00 0.02", "Si7 | -2.62 2.75 -0.01 | -0.06 0.03 0.01 | 0.00 0.01", "Si8 | 2.63 2.75 0.01 | 0.06 0.03 -0.01 | 0.00 0.01", "Si9 | 0.00 -2.61 -2.79 | 0.05 0.08 0.08 | 0.00 0.02", "Si10 | 0.01 -2.62 2.79 | -0.05 0.08 -0.09 | 0.00 0.02"]}, "curves_in_HSE06": {"columns": "x | Q in u½Å | the cell's energy in eV above its own minimum, of Pd_Si(0) | of Pd_Si(-1). Brackets mark a point that the curve leaves out, as one charge's electrons are changing their state there or before it, and a dash one that wasn't obtained.", "points": ["-2.70 | -7.85 | 2.595 | –", "-2.00 | -5.82 | 1.403 | –", "-1.35 | -3.91 | 0.614 | –", "-0.74 | -2.14 | 0.175 | (0.318)", "0.00 | 0.00 | 0.000 | 0.151", "0.25 | 0.73 | 0.017 | 0.076", "0.50 | 1.45 | 0.061 | 0.031", "0.75 | 2.18 | 0.116 | 0.008", "1.00 | 2.90 | (0.149) | 0.000", "2.09 | 6.06 | (0.252) | 0.253", "2.62 | 7.60 | (0.525) | 0.616", "3.35 | 9.74 | (1.188) | 1.397", "4.15 | 12.07 | – | 2.585"]}, "host_crystal": {"primitive_cell_Å": ["0.0000 2.7221 -2.7221", "-2.7221 -2.7221 0.0000", "0.0000 2.7221 2.7221"], "supercell_matrix": [[-3, -6, -3], [-3, 0, 3], [-3, 0, -3]], "nearest_image_Å": 16.3, "means_over_directions_in_HSE06": {"optical_permittivity": 11.22, "static_permittivity": 11.2}, "masses_of_one_band_and_valley_in_HSE06": {"electron": {"density_of_states": 0.32, "harmonic_mean": 0.26}, "hole": {"density_of_states": 0.57, "harmonic_mean": 0.22}}}, "notes_on_the_results": {"notes_with_values_in_HSE06_unless_they_name_another_method": ["In the search for starts Pd_Si(0) had another spin within 0.1 eV, so its spin is undecided.", "The search's lowest Pd_Si(-1) in HSE06 had three unpaired electrons. A distorted one with a single unpaired electron was chosen by hand instead, as the likelier real state.", "In HSE06, DD-r²SCAN, HISS and r²SCAN the level stops moving along the line before it reaches the valence band. An excited state, which an extended curve may follow, or other motions could still take it there, so this doesn't show that holes are captured slowly.", "In HSE06, DD-r²SCAN and r²SCAN the carrier changes its orbital on the defect between the minima. The curves keep to one orbital, so barriers beyond that change are less sure.", "In HISS the curves leave out one or more points at or between the minima, from where the energy or slope breaks from their trend, so barriers beyond that are less sure."]}, "run_times": ["HSE06 relaxation and search for lower electronic states in our DFT code, 3 runs (216 atoms): 47 to 53 s each on one H200.", "HSE06 in our DFT code: both charges' relaxations, the points of both curves, and the searches for lower electronic states (216 atoms): 342 s on one H200.", "HSE06 relaxation of the perfect supercell, and band edges in the primitive cell, in our DFT code (216 atoms): 15 s on one H200.", "HSE06 electron–phonon couplings with the band edges in our DFT code (216 atoms): 287 s on one H200.", "DD-r²SCAN in our DFT code: both charges' relaxations, the points of both curves, and the searches for lower electronic states (216 atoms): 465 s on one H200.", "DD-r²SCAN relaxation of the perfect supercell, and band edges in the primitive cell, in our DFT code (216 atoms): 20 s on one H200.", "HISS in our DFT code: both charges' relaxations, the points of both curves, and the searches for lower electronic states (216 atoms): 426 s on one H200.", "HISS relaxation of the perfect supercell, and band edges in the primitive cell, in our DFT code (216 atoms): 27 s on one H200.", "r²SCAN in our DFT code: both charges' relaxations, the points of both curves, and the searches for lower electronic states (216 atoms): 2,303 s on 32 vCPUs (AMD EPYC).", "r²SCAN relaxation of the perfect supercell, and band edges in the primitive cell, in our DFT code (216 atoms): 44 s on 32 vCPUs (AMD EPYC)."]}